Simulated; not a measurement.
{"formula": "La3AuZn", "space_group": "Cmcm", "property": "orbital make-up of the electronic states", "method": {"name": "r²SCAN, with Löwdin's projections of the states", "program": "our DFT code", "known_error": "In our tests on 61 crystals, our DFT code and VASP agreed within 0.05 eV on a centre and 1 point on a share nine times in ten, but another choice of orbitals often changes a share by 10 to 60% of itself, and typically moves a centre by 0.1 eV, or by 0.3 for an early metal's d and 0.7 for a metal's p."}, "notes": ["Our DFT code projects the states on free atoms' orbitals, made orthogonal by Löwdin's method, and our own script averages over energy, so counts and shares are approximate.", "A shell's centre is the mean energy of the middle 80% of its filled states, over all its element's atoms, and its marks are the means around their 10% and 90% points. Its count includes its share of the bonds, so a formally empty shell has one too.", "In our tests against measurement (in arXiv:1505.05245 and arXiv:2007.11150), r²SCAN put the d states of Zn and Cd 1.6 to 3.2 eV too high.", "Energies are from the Fermi level, and states are counted down to −12 eV, or −17 for La 5d and Zn 3d. A shell may have gaps between its marks, so its centre is a mean and needn't be a level. Weight in a distant band can pull a mark far out, and the centre too.", "Densities of states are of both spins, and are converged to about 5%, except beside narrow peaks and in dips. Those at the Fermi level are averaged over about 0.1 eV, so beside a steep edge they take in its tail.", "The rest of the states lies in shells that aren't named, such as most elements' outer s, or in no orbital, as between the atoms. Most metals' empty p shells aren't projected on, so their neighbours' counts and shares take in part of that weight.", "The d shell of La is wide enough to take in part of the neighbours' states, so its weight in the filled states and at the Fermi level can be too high.", "The f shell of La is empty in the free atom, so its count is mixed in from other states, and its weight in the filled states and at the Fermi level depends much on the projection.", "These states are calculated without spin–orbit coupling, which would split Au 5d.", "The remaining notes are on the crystal's structure and ground state.", "r²SCAN can give a metal moments that are too large, or that the real one lacks, and can choose the wrong order."], "values": {"filled_shells": {"La 5d": {"electrons_per_atom": 2.4, "centre_eV": -1.61, "lower_mark_eV": -4.7, "upper_mark_eV": -0.3}, "La 4f": {"electrons_per_atom": 0.2, "centre_eV": -1.26, "lower_mark_eV": -4.6, "upper_mark_eV": -0.2}, "Au 5d": {"electrons_per_atom": 9.5, "centre_eV": -4.86, "lower_mark_eV": -5.1, "upper_mark_eV": -4.5}, "Zn 3d": {"electrons_per_atom": 9.9, "centre_eV": -7.3, "lower_mark_eV": -7.3, "upper_mark_eV": -7.3}}, "states_at_the_fermi_level_per_eV_per_atom": 0.75, "mean_states_per_eV_per_atom_in_ranges_from_the_fermi_level": {"−1.5 to 0 eV": 0.85, "−0.3 to 0 eV": 0.73, "0 to 0.3 eV": 1.18, "0 to 1.5 eV": 1.46}, "shares_at_the_fermi_level_percent": {"La 5d": 73, "La 4f": 8, "Au 5d": 3, "the rest": 16}, "states_at_the_fermi_level_per_eV_per_atom_of_its_element": {"La 5d": 0.91, "La 4f": 0.1, "Au 5d": 0.11, "Zn 3d": 0.01}}, "structure": {"cell": {"a": 5.388, "b": 20.081, "c": 5.394}, "sites": [["La", "4c", 0, 0.0673, 0.25], ["La", "4c", 0, 0.2484, 0.25], ["La", "4c", 0, 0.4298, 0.25], ["Au", "4c", 0, 0.6567, 0.25], ["Zn", "4c", 0, 0.8458, 0.25]], "relaxed_in": "r²SCAN", "starting_structure": "a calculated one from the Alexandria database"}, "ground_state": {"method": "r²SCAN", "program": "our DFT code", "energy_above_hull_meV_per_atom": 49, "magnetic_order": "antiferromagnetic"}, "notes_on_the_results": {"notes": ["Within 1.5 eV of the Fermi level the density of states, per eV and atom and averaged over about 0.1 eV, is highest (2.97) at the upper end of that range. Within 1.5 eV of the Fermi level it is lowest (0.66) at the lower end of that range."]}, "run_times": {"this_property": ["Our DFT code, r²SCAN single point with density of states, 2 runs (20 atoms, 147 k-points, 576-point k-mesh for the density of states, spin-polarised): 3.8 to 4.9 min each on 16 vCPUs (AMD EPYC)."]}}